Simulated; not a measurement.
{"formula": "BiCo2F9", "space_group": "C2", "property": "infrared spectrum", "method": {"name": "r²SCAN+U (U = 2.3 eV on Co), from the harmonic vibrations at Γ and the Born charges, with those charges from Berry phases, and with the electronic permittivity in HSE06", "program": "dft", "known_error": "In our tests of r²SCAN on 200 measured infrared and Raman lines of 41 crystals, half of the frequencies were within 1.6% and nine in ten within 7%, soft ones worst, but no intensity was compared with a measurement; none of those tests was on a magnet."}, "notes": ["In our tests HSE06's electronic permittivity was 5% below the measured one in MnO, and 7 to 25% below PBEsol+U's in four oxides.", "By symmetry, the optical modes are 16A + 17B, seen in both Raman and infrared spectra.", "Only a few kinds of bond are examined in naming a mode's motion, so it may also stretch others.", "The lines are at their harmonic, transverse frequencies. Stability away from Γ wasn't calculated. Intensities are areas, averaged over directions and for a mole of the formula as it's written. A relative one has the largest as 100. Brackets give the direction of the field that is absorbed. Only the main shares of the kinetic energy are given.", "r²SCAN can greatly overstate the polar distortion of a salt of Pb or Bi, and the frequencies and the static permittivity may then be well off.", "The values leave out spin–orbit coupling.", "The remaining notes are on the crystal's structure and ground state.", "In our tests on five chlorides and bromides, the gap in r²SCAN with a U was up to 1.5 eV too narrow. We have tested no fluoride, whose gap may be several eV too narrow.", "r²SCAN+U can choose the wrong magnetic order, or give one to a crystal that really has none.", "With a U, an order of the d orbitals can distort a crystal far more than it really does."], "caution": "Some of these results are doubtful; see the notes after them.", "structure": {"cell": {"a": 8.575, "b": 5.222, "c": 7.346, "beta": 90.66}, "sites": [["Bi", "2a", 0, 0, 0], ["Co", "4c", 0.1688, 0.4986, 0.3539], ["F", "2b", 0, 0.6259, 0.5], ["F", "4c", 0.0213, 0.3375, 0.2079], ["F", "4c", 0.1612, 0.7841, 0.1806], ["F", "4c", 0.1749, 0.8499, 0.8032], ["F", "4c", 0.1907, 0.1859, 0.5063]], "relaxed_in": "r²SCAN+U (U = 2.3 eV on Co)", "starting_structure": "a calculated one, made by putting other elements into a structure from the Materials Project or the Crystallography Open Database and relaxing it with the learned potential PET-OMat"}, "values": {"infrared_active_lines": 33, "strongest_line_cm-1": 449, "its_intensity_km_per_mol": 852, "total_intensity_km_per_mol": 5641, "highest_polar_longitudinal_frequency_cm-1": 647, "lines": [{"frequency_cm-1": 76, "symmetry": "A (∥ b)", "relative_intensity": 0, "raman_active": true, "kinetic_energy": "F 83%"}, {"frequency_cm-1": 78, "symmetry": "B (⊥ b)", "relative_intensity": 0, "raman_active": true, "kinetic_energy": "F 81%"}, {"frequency_cm-1": 103, "symmetry": "A (∥ b)", "relative_intensity": 0, "raman_active": true, "kinetic_energy": "F 96%"}, {"frequency_cm-1": 104, "symmetry": "B (⊥ b)", "relative_intensity": 6, "raman_active": true, "kinetic_energy": "F 66%, Bi 29%"}, {"frequency_cm-1": 117, "symmetry": "B (⊥ b)", "relative_intensity": 7, "raman_active": true, "kinetic_energy": "F 48%, Bi 40%"}, {"frequency_cm-1": 130, "symmetry": "A (∥ b)", "relative_intensity": 12, "raman_active": true, "kinetic_energy": "F 52%, Bi 35%"}, {"frequency_cm-1": 138, "symmetry": "B (⊥ b)", "relative_intensity": 2, "raman_active": true, "kinetic_energy": "F 97%"}, {"frequency_cm-1": 173, "symmetry": "A (∥ b)", "relative_intensity": 0, "raman_active": true, "kinetic_energy": "F 73%, Co 23%"}, {"frequency_cm-1": 177, "symmetry": "B (⊥ b)", "relative_intensity": 4, "raman_active": true, "kinetic_energy": "F 90%"}, {"frequency_cm-1": 184, "symmetry": "B (⊥ b)", "relative_intensity": 53, "raman_active": true, "kinetic_energy": "F 85%"}, {"frequency_cm-1": 185, "symmetry": "A (∥ b)", "relative_intensity": 2, "raman_active": true, "kinetic_energy": "F 87%"}, {"frequency_cm-1": 190, "symmetry": "A (∥ b)", "relative_intensity": 16, "raman_active": true, "kinetic_energy": "F 68%, Co 31%"}, {"frequency_cm-1": 203, "symmetry": "B (⊥ b)", "relative_intensity": 23, "raman_active": true, "kinetic_energy": "F 64%, Co 31%"}, {"frequency_cm-1": 211, "symmetry": "A (∥ b)", "relative_intensity": 0, "raman_active": true, "kinetic_energy": "F 95%"}, {"frequency_cm-1": 227, "symmetry": "B (⊥ b)", "relative_intensity": 12, "raman_active": true, "kinetic_energy": "F 71%, Co 27%"}, {"frequency_cm-1": 250, "symmetry": "A (∥ b)", "relative_intensity": 4, "raman_active": true, "kinetic_energy": "F 97%"}, {"frequency_cm-1": 263, "symmetry": "B (⊥ b)", "relative_intensity": 0, "raman_active": true, "kinetic_energy": "F 98%"}, {"frequency_cm-1": 275, "symmetry": "A (∥ b)", "relative_intensity": 11, "raman_active": true, "kinetic_energy": "F 71%, Co 24%"}, {"frequency_cm-1": 277, "symmetry": "B (⊥ b)", "relative_intensity": 2, "raman_active": true, "kinetic_energy": "F 71%, Co 24%"}, {"frequency_cm-1": 284, "symmetry": "A (∥ b)", "relative_intensity": 1, "raman_active": true, "kinetic_energy": "F 99%"}, {"frequency_cm-1": 302, "symmetry": "B (⊥ b)", "relative_intensity": 9, "raman_active": true, "kinetic_energy": "F 72%, Co 20%"}, {"frequency_cm-1": 308, "symmetry": "A (∥ b)", "relative_intensity": 33, "raman_active": true, "kinetic_energy": "Co 54%, F 46%", "motion": "stretches Co–F"}, {"frequency_cm-1": 318, "symmetry": "B (⊥ b)", "relative_intensity": 38, "raman_active": true, "kinetic_energy": "F 51%, Co 47%", "motion": "stretches Co–F"}, {"frequency_cm-1": 336, "symmetry": "A (∥ b)", "relative_intensity": 21, "raman_active": true, "kinetic_energy": "F 72%, Co 28%"}, {"frequency_cm-1": 374, "symmetry": "B (⊥ b)", "relative_intensity": 17, "raman_active": true, "kinetic_energy": "F 92%", "motion": "stretches Co–F"}, {"frequency_cm-1": 376, "symmetry": "A (∥ b)", "relative_intensity": 6, "raman_active": true, "kinetic_energy": "F 70%, Co 30%", "motion": "stretches Co–F"}, {"frequency_cm-1": 396, "symmetry": "B (⊥ b)", "relative_intensity": 74, "raman_active": true, "kinetic_energy": "F 94%", "motion": "stretches Co–F"}, {"frequency_cm-1": 419, "symmetry": "A (∥ b)", "relative_intensity": 15, "raman_active": true, "kinetic_energy": "F 89%", "motion": "stretches Co–F"}, {"frequency_cm-1": 449, "symmetry": "B (⊥ b)", "relative_intensity": 100, "raman_active": true, "kinetic_energy": "F 82%, Co 18%", "motion": "stretches Co–F"}, {"frequency_cm-1": 486, "symmetry": "A (∥ b)", "relative_intensity": 76, "raman_active": true, "kinetic_energy": "F 85%, Co 15%", "motion": "stretches Co–F"}, {"frequency_cm-1": 493, "symmetry": "B (⊥ b)", "relative_intensity": 100, "raman_active": true, "kinetic_energy": "F 76%, Co 24%", "motion": "stretches Co–F"}, {"frequency_cm-1": 591, "symmetry": "A (∥ b)", "relative_intensity": 5, "raman_active": true, "kinetic_energy": "F 82%, Co 18%", "motion": "stretches Co–F"}, {"frequency_cm-1": 594, "symmetry": "B (⊥ b)", "relative_intensity": 10, "raman_active": true, "kinetic_energy": "F 93%", "motion": "stretches Co–F"}]}, "ground_state": {"method": "r²SCAN+U", "program": "dft", "energy_above_hull_meV_per_atom": 44, "magnetic_order": "antiferromagnetic"}, "notes_on_the_results": {"notes": ["The second strongest line, at 493 cm⁻¹, is 100% as strong as the strongest, so a small error could make them change places.", "The Born charges, as means over directions and each element's atoms, are 4.45 for Bi, 3.81 for Co and −1.34 for F. A line's dipole needn't follow from the mean Born charges, since their principal values run from −2.97 to −0.53 for F.", "The remaining notes are on the crystal's structure and ground state.", "The crystal's relaxation began in space group P321 with 12 atoms in the primitive cell, and didn't keep that symmetry."]}, "run_times": {"this_property": ["r²SCAN+U finite-difference Γ-point phonons with their ground state (12 atoms, 96 k-points, spin-polarised): 13 min on 16 vCPUs (AMD EPYC).", "r²SCAN+U single point with Berry-phase polarisation, 37 runs (12 atoms, 144 k-points, spin-polarised): 18 to 73 s each on 16 vCPUs, summing to 20 min.", "HSE06 single point (12 atoms, 30 k-points, spin-polarised): 7.6 min on 16 vCPUs (Intel Xeon).", "HSE06 DFPT permittivity and Born charges with their ground state (12 atoms, 30 k-points, further k-points of its own for the field's response, spin-polarised): 7.1 min on 16 vCPUs (AMD EPYC).", "Together these used 13 vCPU-hours."]}}